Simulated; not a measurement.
{"formula": "EuYb2SbBr3", "space_group": "P4/mmm", "property": "plasma frequency and Fermi velocity", "method": {"name": "r²SCAN+rVV10", "program": "The DFT code and BoltzTraP2 26.3.1", "known_error": "In our tests on 28 metals, its plasma frequencies missed the measured ones by 13% in the median and were mostly too high, most of all in the magnets Fe and FeSn, at 1.7 and 2.6 times the measured."}, "notes": ["BoltzTraP2 interpolated the bands from 1496 irreducible k-points. The sums over the Fermi surface are at 300 K, without spin–orbit coupling. The plasma frequency is Drude's, unscreened. All electrons are taken to have one mean free path λ, which isn't calculated. Correlations that make electrons heavier are left out.", "These are the figures of the magnetic order that is given, and can change much with that order.", "The remaining notes are on the crystal's structure and ground state.", "r²SCAN can make the volume of a compound of divalent Eu 5% too small. r²SCAN binds trivalent Yb too weakly, by about 0.6 eV for each Yb atom beyond its usual error, and divalent YbCl₂ by 0.4, in our tests against measurement."], "caution": "Some of these results are doubtful; see the notes after them.", "structure": {"cell": {"a": 6.049, "c": 6.157}, "sites": [["Eu", "1a", 0, 0, 0], ["Yb", "2e", 0, 0.5, 0.5], ["Sb", "1b", 0, 0, 0.5], ["Br", "1d", 0.5, 0.5, 0.5], ["Br", "2f", 0, 0.5, 0]], "relaxed_in": "r²SCAN+rVV10", "starting_structure": "a calculated one from the Open Quantum Materials Database"}, "values": {"plasma_frequency_eV": 0.42, "rms_fermi_velocity_1e5_m_per_s": 1.96, "resistivity_times_mean_free_path_1e-16_ohm_m2": 679, "lowest_plasma_frequency_eV": 0.37, "highest_plasma_frequency_eV": 0.52, "resistivity_times_mean_free_path_along_best_axis_1e-16_ohm_m2": 499, "resistivity_times_mean_free_path_along_worst_axis_1e-16_ohm_m2": 828, "spin_polarisation_of_current_percent": 97}, "ground_state": {"method": "r²SCAN+rVV10", "program": "dft", "energy_above_hull_meV_per_atom": 57, "magnetic_order": "ferromagnetic", "kind_of_order_is_decided_in_this_method": false}, "notes_on_the_results": {"notes": ["The plasma frequency is 0.37 eV in the ab plane and 0.52 along c, with a root mean square of 0.42.", "The resistivity times λ is 828 × 10⁻¹⁶ Ω m² in the ab plane and 499 along c, with a harmonic mean of 679.", "The mean plasma frequency is 0.42 eV for the majority spin and 0.05 eV for the minority spin, which add in squares. In these sums the two spins have 0.05 and 0.01 states per eV and atom, with root-mean-square velocities of 2.09 and 0.61 × 10⁵ m/s. With one relaxation time, the current's spin polarisation is 97%, in favour of the majority spin.", "r²SCAN+rVV10 puts europium's and ytterbium's filled 4f states too high, so the real crystal may be a semiconductor, with no Fermi surface.", "In this method it has few carriers, whose number rests on a slight overlap of the bands, so these figures are only rough.", "The remaining notes are on the crystal's structure and ground state.", "The magnetic order is undecided, since the lowest states are too close to rank with confidence.", "r²SCAN puts europium's and ytterbium's filled 4f states too high, which often closes a gap, and then makes its magnetic order unreliable. In that functional the crystal's electrons nearly fill whole bands, so the real one may well be a semiconductor.", "Spin–orbit coupling takes the ground state's density of states at the Fermi level from 0.09 to 5.02 per eV per atom. So large a change may come from a sharp peak, and is then unreliable.", "r²SCAN+rVV10 can choose the wrong magnetic order in a metal."]}, "run_times": {"this_property": ["r²SCAN+rVV10 single point with band energies, 11 runs (7 atoms, 392 k-points, spin-polarised): from 13 s (bands at 45 k-points) to 52 s (bands at 499 k-points) on 16 vCPUs (Intel Xeon), summing to 6.4 min.", "BoltzTraP2, band interpolation and Boltzmann transport, 5 runs (7 atoms, 41 bands): from 12 s (45 irreducible k-points) to 28 s (1,496 irreducible k-points) on 4 vCPUs (AMD EPYC), summing to 83 s.", "Together these used 1.8 vCPU-hours."]}}